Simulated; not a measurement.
{"formula": "NdAuSn", "space_group": "P6_3/mmc", "property": "optical response and colour of a metal", "method": {"name": "r²SCAN", "program": "our DFT code", "known_error": "In our tests on 21 metals, its reflectance near 633 nm missed the measured one by 4 percentage points in the median, but by 19 to 28 in copper, TiN and AuAl₂, and in an earlier test by 38 in VN."}, "notes": ["The spectrum is that of independent particles, without local fields or spin–orbit coupling. The free electrons' damping isn't calculated, but taken as 0.1 eV. The transitions between bands are smeared by 0.1 eV, and their lifetimes, which would smooth peaks and dips, are left out.", "A reflectance is a flat surface's at normal incidence, and the colour is that of its mirror reflection in daylight. They and ε are means over polarisations. The film is free-standing and has that mean ε, and the sunlight is AM1.5G. The sphere is far smaller than the wavelength, and a value for a range is a mean over photon energy. The dip is the lowest clear local minimum from 390 to 750 nm, and its place is only rough.", "r²SCAN puts the filled d bands of Au too high, so any transitions from them begin too low, in a true metal by some tenths of an eV. The 4f electrons of Nd are held in the core, so every transition from or to them is missing.", "The lowest plasmon is taken as the first energy at which ε₁ rises through zero with an ε₂ under 2, or under 5 if that zero is sharp. The strongest peak of energy loss can lie far higher. Over 8 eV ε₁ often grazes zero, so the plasmon can be many eV wide, and another zero could have counted. Its energy hasn't been tested against measurement.", "The remaining notes are on the crystal's structure and ground state.", "A real form can lie above another if it is made at high pressure or temperature. DFT can also misrank two forms, as r²SCAN puts rutile above anatase, and hcp Co above bcc.", "Nd is calculated as trivalent, with its 4f electrons held in the core, so their moment and levels are left out. Its PAW file is pslibrary's, regenerated with an added f projector that was set by agreement with VASP.", "The ground state's values with spin–orbit coupling are our DFT code's without it, plus the changes that VASP finds in r²SCAN, since our DFT code can't add it with our PAW files that hold 4f electrons in the core."], "structure": {"cell": {"a": 4.682, "c": 8.071}, "sites": [["Nd", "2a", 0, 0, 0], ["Au", "2c", "1/3", "2/3", 0.25], ["Sn", "2d", "1/3", "2/3", 0.75]], "relaxed_in": "r²SCAN", "starting_structure": "a calculated one from the Materials Project"}, "values": {"unscreened_plasma_energy_of_free_electrons_eV": 2.49, "least_unscreened_plasma_energy_over_polarisations_eV": 1.66, "polarisation_of_plasmon_and_onset": "across c", "lowest_plasmon_eV": 12.19, "interband_onset_eV": null, "reflectance_percent": {"450 nm": 37, "550 nm": 47, "633 nm": 53, "650 nm": 54}, "permittivity_at_633_nm": {"ε1": -3.3, "ε2": 16}, "dip_in_reflectance": {"wavelength_nm": 440, "reflectance_percent": 37}, "interband_ε2": {"0.5 eV": 20, "0.75 eV": 70, "1 eV": 28, "1.25 eV": 23, "1.5 eV": 27, "2 eV": 15, "3 eV": 12, "5 eV": 9.3}, "plasmonic_quality_−ε1/ε2_at_633_nm": 0.2, "colour_CIELAB": {"L*": 74, "a*": 1, "b*": 10, "C*": 10}, "sunlight_absorbed_by_an_opaque_piece_percent": 47, "daylight_through_a_10_nm_film_percent": 33, "width_of_hyperbolic_range_eV": 0.0, "absorption_of_a_small_sphere_in_water_um2_per_um3": {"400 to 700 nm": 18, "700 to 1350 nm": 5.3}, "mean_interband_ε2_from_800_to_2500_nm": 34}, "ground_state": {"method": "r²SCAN", "program": "our DFT code", "energy_above_hull_meV_per_atom": 75, "magnetic_order_without_4f_moments": "none"}, "notes_on_the_results": {"notes": ["The free electrons' plasma energy is 2.49 eV (2.8 across c and 1.7 along c). The plasmon is given for light polarised across c, where the crystal conducts best. That polarisation's ε₁ first rises through zero at 0.50 eV, but with an ε₂ of 29 that is too damped to count as a plasmon. The lowest zero that is sharp, or has little loss, is the plasmon at 12.19 eV.", "Up to 8 eV, the mean ε₂ of the transitions between bands has local peaks of 71 at 0.8 eV and 13 at 3.4 eV. For light polarised across c, the ε₂ of the transitions between bands is already over 1 at 0.3 eV, the lowest energy that is looked at, so no onset is given. A clear window, in which it stays under 1 just above the plasmon, is looked for only where the plasmon lies under 5 eV.", "At 633 nm, by axis, ε is −5.2 + 20i across c and 0.49 + 8.9i along c. Depending on the polarisation, it reflects 59% across c and 39% along c, a contrast of 20 points.", "The absorption of a small sphere of it in water has no strong, clear peak between 0.5 and 5 eV, but rises to 56 μm² per μm³ by 5 eV. The sphere's plasmon needs ε₁ near −3.5 and a small ε₂.", "From 0.80 eV to 1.69 eV, ε₁ is negative for one polarisation and positive for another, and that is the widest of several such stretches. But to count as hyperbolic it has to be larger in size than ε₂ in both, and no such range is 0.05 eV wide. Within that stretch it comes nearest at 1.00 eV, where ε is 17 + 23i across c and −39 + 41i along c.", "The remaining notes are on the crystal's structure and ground state.", "The crystal lies 75 meV per atom above another structure of this formula, one built by analogy with a form of SmAuSn, in space group F-43m."]}, "run_times": {"this_property": ["Our DFT code, r²SCAN single point with independent-particle optics (6 atoms, 486 k-points, 98 bands, k·p interpolation between the k-points): 70 s on 4 vCPUs (AMD EPYC)."]}}